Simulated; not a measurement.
{"formula": "TaIr3", "space_group": "Pm-3m", "property": "pair of antisites", "of": {"defect": "Ir and Ta on each other's sites", "charge": 0}, "method": {"name": "r²SCAN supercell, relaxed in a fixed cell", "program": "dft", "known_error": "It wasn't checked against measurement; in seven tests a larger cell changed it by up to 0.34 eV, and may change it by more where the two atoms aren't neighbours or leave their sites."}, "notes": ["Two nearby atoms of unlike elements, from among Ir and Ta, were exchanged in a supercell of 48 atoms that repeats every 9.5 Å, and all atoms were relaxed in the fixed cell.", "The values leave out spin–orbit coupling."], "structure": {"cell": {"a": 3.898}, "sites": [["Ta", "1a", 0, 0, 0], ["Ir", "3c", 0, 0.5, 0.5]], "relaxed_in": "r²SCAN", "starting_structure": "a measured one from the Crystallography Open Database"}, "values": {"energy_to_exchange_two_nearby_atoms_eV": 4.02}, "ground_state": {"method": "r²SCAN", "program": "dft", "energy_above_hull_meV_per_atom": 0, "magnetic_order": "none"}, "notes_on_the_results": {"notes": ["The pair is Ir–Ta (2.76 Å), whose exchange takes 4.02 eV.", "The mean distance to the atoms that were nearest to each site goes from 2.76 to 2.77 Å with Ta on Ir's site and from 2.76 to 2.74 Å with Ir on Ta's site.", "A learned potential (PET-OMat) gave DFT its first guess, and found no other low minimum by pushing the atoms around this pair, leaving aside any in which it goes back."]}, "run_times": {"this_property": ["The learned potential PET-OMat, relaxations of a supercell with an antisite pair (48 atoms, 1 defect position): 23 s on 16 vCPUs (AMD EPYC).", "r²SCAN relaxation in a fixed cell, 2 runs (48 atoms, 3×3×3 k-mesh): 6.2 min (5 steps) and 7.4 min (4 steps) on 16 vCPUs.", "r²SCAN single point, 3 runs (48 atoms): from 3.8 min (3×3×3 k-mesh, spin-polarised) to 25 min (6×6×6 k-mesh) on 16 vCPUs, summing to 38 min.", "r²SCAN single point, 2 runs (4 atoms): 7 s (324 k-points) and 44 s (2,592 k-points) on 4 vCPUs (AMD EPYC).", "Together these used 14 vCPU-hours.", "Its runs, timed or not, include those on the perfect crystal."]}}